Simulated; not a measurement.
{"formula": "Zr(PO4)F", "space_group": "C2/c", "property": "point defect", "of": {"defect": "interstitial Zr"}, "method": {"name": "DD-RSH-CAM supercell at one k-point, with the atoms held where r²SCAN left them after a search in PBEsol, and corrected for its size, with a higher spin's energy counted from its closed shell's by a second code", "program": "VASP 6.6.1, with our DFT code for the band gap and the permittivities, our DFT code for the energy of a higher spin against its closed shell, and pydefect 0.10.1 for the correction", "known_error": "This sort of defect wasn't checked systematically, but donors' levels deeper than 0.1 eV were 0.4 eV from measured ones on average, and anion vacancies' 0.2 eV. None of those checks against measurement had a state whose energy was counted from its closed shell's by a second code, as one is here."}, "notes": ["Charges from +4 to 0 were calculated, in a supercell of 70 atoms whose images lie 10.7 Å apart. There, at one mean-value k-point, away from Γ, VASP relaxed twelve defect structures with PBEsol, and then, with r²SCAN, the best at each charge that the defect held. A relaxation stops, often at its first step in the second functional, once it is predicted to gain under 4 meV more in the first or 8 meV in the second, and that gain is counted. One that runs out of steps may have up to 50 meV left. The size correction (after Kumagai and Oba) uses a static permittivity of 7.9 to 10.6 by axis.", "VASP then ran DD-RSH-CAM on five of the defect's structures and on the perfect cell, with the atoms held. Those are the states that were stable in r²SCAN or might become so, with any other spin that lay lowest in PBEsol but that neither of the two could hold, and the hybrid hasn't tested any other charge. The valence-band top is the perfect cell's highest level, moved by r²SCAN's step from its k-point to the true top, and the gap of 8.7 eV is DD-RSH-CAM's by our DFT code. DD-RSH-CAM's share of exact exchange falls from 100% at short range to 34% at long range, which is the inverse of the crystal's electronic permittivity, and is half way between at 0.4 Å. Where a band edge is made of d levels whose shell isn't full, DD-RSH-CAM's gap can be far too wide: by 1 to 3 eV in the monoxides from MnO to NiO (Liu et al., 2020, J. Phys.: Condens. Matter 32, 015502). In our tests it is 0.7 eV too wide in TiO₂, whose shell is empty, and in LiCoO₂, whose cobalt has no moment, it is 6.5 eV where HSE06 gives 4.2.", "The remaining notes are on the crystal's structure and ground state.", "The gap in r²SCAN is typically 20 to 30% too narrow, by our tests."], "caution": "Some of these results are doubtful; see the notes after them.", "structure": {"cell": {"a": 7.717, "b": 7.373, "c": 7.715, "beta": 117.81}, "sites": [["Zr", "4c", 0.25, 0.25, 0], ["P", "4e", 0, 0.1303, 0.25], ["O", "8f", 0.0978, 0.2494, 0.1585], ["O", "8f", 0.1553, 0.0084, 0.408], ["F", "4e", 0, 0.6632, 0.25]], "relaxed_in": "r²SCAN", "starting_structure": "a guess, made by putting other elements into another crystal's structure, and relaxing or resizing it with learned potentials"}, "values": {"host_band_gap_eV": 8.68, "stable_charges": [4, 3, 2, 1, 0], "further_charges_may_be_stable": true, "transition_levels": [{"charges": "+4/+3", "above_valence_band_eV": 4.59, "below_conduction_band_eV": 4.09}, {"charges": "+3/+2", "above_valence_band_eV": 4.94, "below_conduction_band_eV": 3.74}, {"charges": "+2/+1", "above_valence_band_eV": 6.49, "below_conduction_band_eV": 2.19}, {"charges": "+1/0", "above_valence_band_eV": 6.94, "below_conduction_band_eV": 1.74}]}, "ground_state": {"method": "r²SCAN", "program": "our DFT code", "energy_above_hull_meV_per_atom": 7, "magnetic_order": "none"}, "notes_on_the_results": {"notes": ["As the Fermi level rises through the gap, the defect's charge goes from +4 to +3, then +2, then +1, then 0. (+4/+3) lies 4.59 eV above the valence-band top and 4.09 eV below the conduction-band bottom. (+3/+2) lies 4.94 eV above the valence-band top and 3.74 eV below the conduction-band bottom. (+2/+1) lies 6.49 eV above the valence-band top and 2.19 eV below the conduction-band bottom. (+1/0) lies 6.94 eV above the valence-band top and 1.74 eV below the conduction-band bottom. No negative state was found to be stable in the gap.", "At a charge of +4, it has 5 O at 2.08 to 2.24 Å and 2 F at 2.14 to 2.22 Å, and one O atom has moved 0.9 Å towards it. At a charge of +3, with one unpaired electron and 75% of the atoms' spin on one Zr, it has 5 O at 2.15 to 2.32 Å and 2 F at 2.20 to 2.29 Å, and one O atom has moved 0.9 Å towards it. At a charge of +2, it has 4 O at 2.16 to 2.20 Å and 2 F at 2.22 Å. At a charge of +1, with one unpaired electron and 88% of the atoms' spin on one Zr, it has 4 O at 2.20 to 2.25 Å and 2 F at 2.27 Å. At a charge of 0, with two unpaired electrons and 81% of the atoms' spin on three Zr, it has 4 O at 2.18 to 2.24 Å and 2 F at 2.25 Å.", "Where a closed shell's last filled and first empty orbitals lay close in energy and were at least partly localised, our DFT code relaxed it in r²SCAN both without spin and as a triplet. For the charge of 0, where they lay 0.47 eV apart, the triplet was then relaxed in VASP too, and there it lies 0.05 eV lower than the closed shell, and so takes its place. So the spin at 0 is unsure in r²SCAN. Our DFT code then ran DD-RSH-CAM on both spins, each held at its own structure in r²SCAN. The higher spin's energy is VASP's for the closed shell plus our DFT code's difference, and its atoms' spins are our DFT code's, by Hirshfeld's partition. In DD-RSH-CAM the triplet at 0 is 0.73 eV lower than the closed shell, and takes its place. No state with opposed spins and no net moment was sought.", "Where Zr has a partly filled d or f shell, its levels are less sure, since its structures and spins come from semilocal functionals, and a hybrid too can misplace such a shell. No run was made at a negative charge, since the search stops where PBEsol shows no level of the defect's own for more electrons, so such a state isn't ruled out.", "Each charge's spin was chosen at a k-point that splits degenerate levels, and in PBEsol unless another came close there or a triplet was run as above, so a higher one may be the true one. Only its likeliest places were calculated, so a lower one may have been missed. Only the nearest neighbours are listed, so longer bonds may be left out."]}, "run_times": {"this_property": ["Our DFT code, r²SCAN DFPT permittivity and Born charges with their ground state (14 atoms, 45 k-points, further k-points of its own for the field's response): 13 s on 16 vCPUs (AMD EPYC).", "Our DFT code, RPA@r²SCAN dielectric matrix at one q-point with its ground state (14 atoms, 3 k-points, 810 empty bands, 150 eV screening cutoff): 14 s on 16 vCPUs (Intel Xeon).", "Our DFT code, DD-RSH-CAM single point (14 atoms, 45 k-points): 51 s on 16 vCPUs (Intel Xeon).", "Our DFT code, DD-RSH-CAM's screened stand-in single point with band energies (14 atoms, 45 k-points, bands at 5 k-points): 2.2 min on 16 vCPUs (Intel Xeon).", "Our DFT code, r²SCAN single point (14 atoms, 45 k-points): 8 s on 4 vCPUs (Intel Xeon).", "Our DFT code, HSE06 single point with band energies (14 atoms, 45 k-points, bands at 5 k-points): 53 s on 16 vCPUs (Intel Xeon).", "Our DFT code, r²SCAN single point with band energies (14 atoms, 96 k-points, bands at 4 k-points): 11 s on 4 vCPUs (Intel Xeon).", "Our DFT code, r²SCAN DFPT Γ-point phonons, permittivity and Born charges with their ground state (14 atoms, 45 k-points, further k-points of its own for the field's response): 35 s on 16 vCPUs (Intel Xeon).", "pydefect, finite-size charge corrections, 18 runs: 2 to 3 s each on 4 vCPUs, summing to 42 s.", "Our DFT code, r²SCAN relaxation of a supercell's atoms, to compare its spins, 2 runs (71 atoms, 1 k-point): 2.1 min (3 steps) and 4.7 min (spin-polarised, 4 steps) on 4 vCPUs (Intel Xeon).", "Our DFT code, DD-RSH-CAM single point of a supercell, to compare its spins, 2 runs (71 atoms, 1 k-point): 7.5 min (spin-polarised) and 17 min on 4 vCPUs (Intel Xeon).", "Its runs, timed or not, include those on the perfect crystal, and the semilocal search for the defect's structures."]}}